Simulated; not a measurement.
{"formula": "ZnGeO3", "space_group": "C2/c", "property": "large polarons", "method": {"name": "r²SCAN, by Fröhlich's model and Feynman's solution of it, from the band masses, the Born charges and the vibrations at Γ", "program": "dft", "known_error": "In our tests on six simple semiconductors and halides, the electrons' coupling lay within 20% of the value that follows from measurements in five (listed by Devreese, arXiv:cond-mat/0004497) and was half of it in CuCl (whose measured phonon we took from memory), and holes, edges of d or f bands and compounds of Pb, Bi or Po weren't tested."}, "notes": ["Masses are in electron masses, at the polar phonons' energy from each band edge, and α is the Fröhlich coupling. The model leaves out short-range forces, which can trap a carrier whatever its α.", "Here k is in the reciprocal vectors of the cell that is given.", "The remaining notes are on the crystal's structure and ground state.", "The gap in r²SCAN is typically 20 to 30% too narrow, by our tests."], "caution": "The crystal's structure or ground state is in some doubt; see the notes after the results.", "values": {"electron_frohlich_coupling": 1.47, "electron_polaron_binding_meV": 90, "electron_polaron_mass_m_e": 0.4, "hole_frohlich_coupling": 3.9, "hole_polaron_binding_meV": 247, "hole_polaron_mass_m_e": 5.8, "mean_longitudinal_polar_phonon_meV": 60}, "structure": {"cell": {"a": 9.75, "b": 9.071, "c": 5.186, "beta": 102.93}, "sites": [["Zn", "4e", 0, 0.0948, 0.25], ["Zn", "4e", 0, 0.7357, 0.25], ["Ge", "8f", 0.1997, 0.4074, 0.2804], ["O", "8f", 0.1165, 0.0895, 0.6337], ["O", "8f", 0.117, 0.2567, 0.1129], ["O", "8f", 0.1411, 0.4332, 0.5813]], "relaxed_in": "r²SCAN", "starting_structure": "a calculated one from the Alexandria database"}, "ground_state": {"method": "r²SCAN", "program": "dft", "energy_above_hull_meV_per_atom": 35, "magnetic_order": "none"}, "notes_on_the_results": {"notes": ["ε∞ is 3.73 and ε₀ is 10.6, and 1/ε∞ − 1/ε₀, as a mean over directions, is 0.173. The longitudinal polar modes that screen most lie between 27 and 107 meV. One mean stands for them only roughly.", "Electrons, at Γ: the conductivity mass is 0.30, and α uses ⟨√m⟩² = 0.30. Summed over the polar modes, α is 1.47, and with a mean phonon of 60 meV the length √(ħ/2mω) is 14.6 Å. The polaron is bound by 90.3 meV, and its mass is 0.40.", "Holes, at a point near k = (0.22, 0, −0.36): the conductivity mass is 2.3, and α uses ⟨√m⟩² = 2.0. Summed over the polar modes, α is 3.90, and with a mean phonon of 60 meV the length √(ħ/2mω) is 5.6 Å. The polaron is bound by 247 meV, and its mass is 5.8. So heavy a carrier, with so short a length, may really be a small polaron, which this model doesn't describe. Another valley at a point near k = (0, 0.37, 0), 0.10 eV further from the gap, is left out.", "Each band within 0.12 eV of an edge is calculated out to 0.4 Å⁻¹ from it, and interpolated smoothly between the calculated directions. The conductivity mass is from the carriers' mean squared speed in those bands, by Boltzmann's weights. Their kT is set to two fifths of the phonons' energy, so that a parabolic band's current would be carried at that energy.", "For the coupling and the range of masses, a band is taken as a parabola in each direction, which understates α and the polaron's mass where it flattens further out. Where it doesn't reach the phonons' energy, the parabola is fitted where it comes nearest to that, and is rough. In the coupling, a split-off band counts by its Boltzmann factor at 300 K, or is left out if it's over 0.04 eV away and flat in some direction. A polaron's mass is the conductivity mass times the factor that Feynman's whole solution gives for the ellipsoid that best fits its band.", "The remaining notes are on the crystal's structure and ground state.", "The crystal's relaxation moved far from the starting structure.", "Another structure of this formula, one from the Materials Project in space group R-3, lies 19 meV per atom below the crystal."]}, "run_times": {"this_property": ["r²SCAN DFPT Γ-point phonons, permittivity and Born charges with their ground state (20 atoms, 75 k-points, further k-points of its own for the field's response): 66 s on 16 vCPUs (AMD EPYC).", "r²SCAN single point with band energies, 2 runs (20 atoms, 48 k-points): 11 s (bands at 105 k-points) and 14 s (bands at 197 k-points) on 16 vCPUs (AMD EPYC).", "r²SCAN single point with band energies, 4 runs (20 atoms, 48 k-points): from 8 s (bands at 1 k-point) to 11 s (bands at 8 k-points) on 4 vCPUs (AMD EPYC), summing to 40 s.", "Together these used 27 vCPU-minutes."]}}